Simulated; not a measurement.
{"property": "adsorption energy", "adsorbate": "AlMe3", "adsorbate_name": "trimethylaluminium", "adsorbate_formula": "C3H9Al", "surface": "bare rutile TiO₂(110)", "series": ["Adsorption of the methylaluminium chlorides on bare rutile TiO₂(110), changing the number of Cl", "Adsorption of compounds of Al on bare rutile TiO₂(110), changing the ligands", "Adsorption of the compounds MMe3 on bare rutile TiO₂(110), changing the central atom M", "Adsorption of AlMe3 on the bare (110) faces of rutile oxides, changing the metal", "Adsorption of AlMe3 on bare TiO₂ and SrTiO₃, changing the form and face", "Adsorption of AlMe3 on rutile TiO₂(110), changing how the surface is ended"], "definition": "The energy of the slab with one adsorbate, less those of the relaxed clean slab and the free adsorbate, so that a negative one means binding. It has no zero-point, thermal or spin–orbit term.", "method": "Plane-wave PAW DFT, with a dipole correction and Gaussian smearing of 0.01 eV, extrapolated to none. r²SCAN+rVV10 relaxed the slabs at a cutoff of 570 eV with a shifted 2×2 mesh. rev-vdW-DF2, RPBE-D3, HSE06-D3 and ωB97M-V are self-consistent single points on those structures, at 510 eV (570 for ωB97M-V). D3 is the dftd3 library's, with zero damping for RPBE and Becke–Johnson damping for HSE06. The free adsorbate is in a box, at Γ, relaxed from a conformer that the learned potential OrbMol chose. The DFT code's cutoffs are the middle of a smooth edge, and its single points have its search for lower electronic states. The slab's runs have no spin, and that with the adsorbate was tested for a magnetic state.", "slab": "The slab was cut from the bulk crystal, with 3 trilayers, of which the lowest is held. Its back has split water, which stands in for the crystal below. Its cell has 78 O, 12 H and 36 Ti, and one adsorbate on one side, which is 0.87 per nm².", "search": "The learned potential PET-MAD with D3 and another learned potential proposed poses from 240 starts and 48 further moves. DFT took a few steps in 10 trials, and went on to relax 4. The search was for the whole molecule, and didn't look for its reactions, whose products may lie much lower. Starts were put in contact, so a barrier may lie between the gas and a structure here.", "known_errors": "Against 25 measured energies of small molecules on bare MgO, TiO₂ and ZnO, r²SCAN+rVV10 passed our check. It missed them by 0.12 eV on average (20% of their mean), always binding too strongly, and changes between like cases by 0.08 eV (23%). The other methods' errors in the energies were 9% in rev-vdW-DF2, 17% in RPBE-D3, 24% in HSE06-D3 and 19% in ωB97M-V. None of those adsorbates had Al, so this case counts as unchecked. In 76 adsorptions of molecules on silicon and, less often, its oxide and nitride, mostly weak ones, the mean differences from our values corrected to CCSD(T) were 8% (0.05 eV) for r²SCAN+rVV10, 10% for rev-vdW-DF2, 12% for ωB97M-V, 15% for RPBE-D3 and 17% for HSE06-D3. In 70 random cases, two searches that were at least as thorough as this one differed by over 0.05 eV in five (by up to 1.2 eV, or about 50%), and in a sixth only one of them found a minimum with the molecule whole. So a lower structure is missed in a few per cent or more. In 25 cases, 1.3 to 2 times the area moved the energy by 0.02 eV on average (1%), and 0.19 at most. In 27 cases on nine crystalline faces, a slab half as thick again moved it by 0.01 eV on average (1%) and 0.08 at most, but on rutile TiO₂(110) the thickness moved it by up to 0.3 eV (12%).", "notes": ["Binding on this face swings with the number of layers. On the bare slab, split water is bound about 0.1 eV (8%) more strongly than the mean for six and seven layers, and NH₃ within 2% of it. The slab's highest filled level lies in its lower half, about 0.3 eV inside the upper half's gap.", "The energies count from a single molecule, but its vapour can be largely dimers or larger clusters, from which it would bind less strongly."], "doubts": ["Some of these results are doubtful; see the notes after them."], "adsorption_energy_eV": {"r²SCAN+rVV10": -1.56, "rev-vdW-DF2": -1.26, "RPBE-D3": -1.27, "HSE06-D3": -1.73, "ωB97M-V": -1.67}, "agreement": "The 5 functionals agree on the sign. They span 0.47 eV, or 30% of r²SCAN+rVV10's value.", "the_same_from_half_of_Al2Me6_eV": {"r²SCAN+rVV10": -1.0, "rev-vdW-DF2": -0.82, "RPBE-D3": -0.86, "HSE06-D3": -1.21, "ωB97M-V": -1.18}, "lower_product_from_another_start": {"about": "So in r²SCAN+rVV10 the whole adsorbate is at best metastable. The barrier to this wasn't calculated and may be high, and other products may lie lower.", "mesh": "This state may have a partly filled band, so it and the clean slab also had single points with a shifted 4×4 mesh. Those move its energy in r²SCAN+rVV10 only by 0.00 eV, and the first mesh's values are kept.", "binding": "It is split into CH3Al (bonded to the surface's O) and C2H6 (with no bond to the surface). Within the adsorbate 2 Al–C bonds opened and 1 C–C bond formed.", "energy_from_the_same_zero_eV": {"r²SCAN+rVV10": -3.46, "rev-vdW-DF2": -3.25, "RPBE-D3": -3.16, "HSE06-D3": -3.42, "ωB97M-V": null}, "why_null": {"ωB97M-V": "This state may have a partly filled band, which a hybrid with full exchange at long range doesn't suit."}}, "in_r²SCAN+rVV10": {"geometry": {"about": "A bond here is a distance within 0.4 Å of the sum of two covalent radii, or 0.3 Å with H.", "binding": "1 of its C is bonded to 1 Ti of the surface; its Al is bonded to 1 O of the surface.", "bonds_to_the_surface": {"adsorbate C (which had bonds to 1 Al and 3 H) to surface Ti (which had bonds to 5 O)": {"ang": [2.17], "bond_index_ICOBI": [0.66]}, "adsorbate Al (which had bonds to 3 C) to surface O (which had bonds to 2 Ti)": {"ang": [1.81], "bond_index_ICOBI": [0.58]}}, "height_of_its_lowest_C_over_the_outermost_O_ang": 1.15, "its_most_changed_bonds_free_and_adsorbed_ang": {"Al–C": [[1.953, 2.353], [1.953, 1.948], [1.953, 1.951]]}, "angles_free_and_adsorbed_deg": {"at its bonded Al": [[120.0, 120.0, 120.0], [97.2, 101.5, 119.7]]}, "largest_move_in_the_slab_but_for_H_ang": {"Ti": 0.42}, "shortest_distance_to_its_periodic_images_ang": 6.62}, "parts_of_the_energy_eV": {"straining_the_slab": 1.6, "straining_the_adsorbate": 2.45, "joining_the_two_in_those_shapes": -5.61}, "rVV10's_term_within_the_whole_eV": -0.41, "bader_charges_e": {"net_on_the_adsorbate's_atoms": 0.35, "at_its_closest_bonds_before_and_after": {"adsorbate C (which had bonds to 1 Al and 3 H)": [-0.75, -0.69], "surface Ti (which had bonds to 5 O)": [2.33, 2.3], "adsorbate Al (which had bonds to 3 C)": [2.35, 2.42], "surface O (which had bonds to 2 Ti)": [-1.04, -1.4]}}, "dipole_of_the_free_adsorbate_debye": 0.0, "shift_of_the_vacuum_level_on_adsorption_eV": -0.16, "other_relaxed_structures": [{"binding": "Its Al is bonded to 1 O of the surface; 2 of its C are each bonded to 1 Ti of the surface.", "closest_bonds": ["adsorbate Al (which had bonds to 3 C) to surface O (which had bonds to 3 Ti), 1.90 Å", "adsorbate C (which had bonds to 1 Al and 3 H) to surface Ti (which had bonds to 5 O), 2.44 Å"], "energy_from_the_same_zero_eV": -1.49}], "structure": {"about": "In Å, from the slab's nearest atom, with z along the outward normal.", "cell_ang": [[10.972, 0.0, 0.0], [3.312, 10.46, 0.0], [0.0, 0.0, 31.0]], "adsorbate": ["Al -0.51 0.73 1.58", "C -1.95 2.53 1.10", "H -2.44 3.50 0.91", "H -1.18 2.83 1.84", "H -2.72 1.93 1.59", "C -1.80 -0.36 2.56", "H -2.74 -0.52 2.05", "H -2.02 0.12 3.52", "H -1.39 -1.35 2.78", "C 0.93 1.62 2.54", "H 1.79 0.96 2.67", "H 1.32 2.52 2.05", "H 0.59 1.91 3.53"], "nearest_atoms_of_the_slab": ["O 0.00 0.00 0.00", "Ti -1.80 2.46 -1.06", "O -3.74 5.11 -0.04", "O -1.35 4.38 -1.18", "O -2.29 -1.86 -0.07", "O 2.47 1.62 -0.07", "O -3.77 2.61 -1.17", "O -2.33 0.61 -1.20", "O 0.12 2.41 -1.17", "Ti -2.56 5.99 -1.13", "Ti -4.93 4.25 -1.12", "Ti 1.35 0.78 -1.19", "Ti -1.15 -1.05 -1.19", "Ti -4.22 0.78 -1.50", "O -1.37 6.86 -0.04", "O 2.46 4.14 -1.16", "O -4.69 -1.09 -1.16", "O -6.12 3.38 -0.04", "Ti 0.53 4.27 -1.50"]}}, "orbital_levels_from_the_vacuum_eV": {"about": "A thin slab's edges differ from a thick crystal's, and may be those of either face. An empty level within 1.2 eV of the vacuum is left out.", "r²SCAN+rVV10": {"clean_slab_over_the_whole_zone": {"highest_filled": -7.53, "lowest_empty": -5.3}, "free_adsorbate": {"highest_filled": -6.51}, "clean_slab_on_the_mesh": {"highest_filled": -7.59, "lowest_empty": -5.22}, "with_the_adsorbate_on_the_mesh": {"highest_filled": -6.6, "lowest_empty": -5.02, "shares_of_those_on_the_adsorbate": [0.97, 0.0]}}, "HSE06": {"clean_slab_over_the_whole_zone": {"highest_filled": -8.26, "lowest_empty": -4.88}, "free_adsorbate": {"highest_filled": -7.15}, "clean_slab_on_the_mesh": {"highest_filled": -8.33, "lowest_empty": -4.82}, "with_the_adsorbate_on_the_mesh": {"highest_filled": -7.2, "lowest_empty": -4.61, "shares_of_those_on_the_adsorbate": [0.97, 0.0]}}}, "notes_on_the_results": {"doubts": ["It counts as whole, but has 1 Al–C bond stretched by over 18%, and so has gone part of the way to a reaction."]}, "runs_below": "They are those on the slab with its adsorbate, and any that ran out of memory. The references' had like inputs, and are left out with their warnings. The first steps were stopped after six on purpose, which the DFT code can call a failure.", "run_times": ["relaxations with a learned potential, and not DFT (139 atoms): 45 s on one shared H100.", "search for poses with the learned potential PET-MAD-S 1.6.0 and D3 (139 atoms): 1,485 s on 16 vCPUs (AMD EPYC).", "r²SCAN+rVV10 first steps from several poses in the DFT code, 3 runs (139 atoms): 546 to 1,195 s each on 8 vCPUs (AMD EPYC).", "r²SCAN+rVV10 relaxation, 4 runs (139 atoms): 365 to 1,274 s each on 8 vCPUs (AMD EPYC).", "r²SCAN+rVV10 single point, 4 runs (139 atoms): 463 to 1,365 s each on 16 vCPUs (AMD EPYC).", "r²SCAN+rVV10 relaxation (139 atoms): 1,767 s on 16 vCPUs (AMD EPYC).", "rev-vdW-DF2 and RPBE single points (139 atoms): 183 s on 8 vCPUs (AMD EPYC).", "HSE06 single point, 2 runs (139 atoms): 33 to 213 s each on one H200.", "ωB97M-V single point, 2 runs (139 atoms): 77 to 1,700 s each on one H200.", "rev-vdW-DF2 and RPBE single points (139 atoms): 674 s on 16 vCPUs (AMD EPYC).", "run in the DFT code that needed more memory: 50 s on 8 vCPUs (AMD EPYC).", "r²SCAN+rVV10 single point (139 atoms): 1,349 s on 32 vCPUs (Intel Xeon)."]}